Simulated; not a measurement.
{"formula": "BaAg2SnS4", "space_group": "I222", "property": "relaxed structure and ground state", "method": {"name": "LDA", "program": "dft", "in_general": "The crystal is relaxed with density functional theory in a plane-wave PAW code, using LDA, the local density approximation, with spin. DFT starts from a learned potential's guess (PET-MAD or PET-OMat) where that lies near the starting structure, and from the starting structure too where the guess goes far. A few collinear magnetic orders are tried wherever a moment survives, and the relaxation keeps the starting symmetry unless such an order lowers it. All this is at 0 K, for perfectly ordered crystals, without zero-point energy, spin–orbit coupling, a Hubbard U or long-range dispersion forces.", "caveats": ["Its PAW files were made for PBE, and in tests two programs' LDA formation energies typically differed by 0.01 eV per atom, and by 0.02 in oxides."]}, "structure": {"cell": {"a": 6.714, "b": 6.969, "c": 7.962}, "sites": [["Ag", "4i", 0, 0, 0.3147], ["Ba", "2b", 0.5, 0, 0], ["Sn", "2d", 0, 0.5, 0], ["S", "8k", 0.2053, 0.3016, 0.1744]], "relaxed_in": "LDA", "starting_structure": "a measured one from the Crystallography Open Database", "before_relaxation": {"space_group": "I222", "cell": {"a": 6.854, "b": 7.127, "c": 8.117}, "sites": [["Ag", "4i", 0, 0, 0.2959], ["Ba", "2b", 0.5, 0, 0], ["Sn", "2d", 0, 0.5, 0], ["S", "8k", 0.2016, 0.3057, 0.1681]]}}, "values": {"volume_Å3_per_atom": 23.29, "density_g_per_cm3": 5.35, "formation_energy_eV_per_atom": -0.794, "band_gap_eV": 0.12, "least_direct_gap_eV": 0.48, "magnetic_order": "none"}, "measured": ["Measured at an unlisted temperature: a = 6.854 Å, b = 7.127 Å and c = 8.117 Å (Teske and Vetter, Zeitschrift für anorganische und allgemeine Chemie 427, 200, 1976; COD 1509717). The relaxed volume is 6.0% smaller. In the measured cell, the relaxed fractional coordinates put every atom within 0.16 Å of its measured place."], "notes_on_the_results": {"notes": ["Relaxed BaAg₂SnS₄: space group I222, 8 atoms in the primitive cell, 23.29 Å³ per atom, 5.35 g/cm³", "Neighbours: Ag has 4 S (2 at 2.42 and 2 at 2.75 Å, the nearest two 176° apart) and 1 Ag at 2.95 Å [AgS₄, with angles of 89, 92, 132 and 176°]. Ba has 8 S (4 at 3.20 and 4 at 3.25 Å) [BaS₈ triangular dodecahedron]. Sn has 4 S at 2.40 Å [SnS₄ tetrahedron]. S has 1 Sn at 2.40 Å, 2 Ag at 2.42 and 2.75 Å and 2 Ba at 3.20 and 3.25 Å. The shortest Ag–Sn distance is 3.67 Å, Ag–Ba 3.78 Å and Ba–Sn 3.98 Å.", "Formation energy: −0.794 eV per atom, from fcc Ag (space group Fm-3m), bcc Ba (space group Im-3m), white Sn (space group I4_1/amd; LDA puts this form 18 meV per atom lower than grey Sn) and orthorhombic S₈ (space group Fddd).", "Magnetism: no moments survive from a start with parallel spins.", "Band gap (LDA): 0.12 eV, indirect, from the zone-boundary point k = (0, 0, 1) to Γ. The least direct gap is 0.48 eV, at the zone-boundary point k = (0, 0, 1). Here k is in the reciprocal axes of the conventional cell."]}, "run_times": {"this_calculation": ["LDA single point, 4 runs (8 atoms): from 7 s (4×4×4 k-mesh, light settings) to 10 s (4×4×4 k-mesh, spin-polarised, light settings) on 4 vCPUs, summing to 36 s.", "LDA relaxation (8 atoms, 96 k-points, 6 steps): 12 s on 4 vCPUs (AMD EPYC).", "LDA single point with band energies, 3 runs (8 atoms, 5×5×5 k-mesh): from 7 s (bands at 17 k-points) to 23 s (bands at 153 k-points) on 4 vCPUs (AMD EPYC), summing to 38 s.", "Together these used 5.7 vCPU-minutes."]}}